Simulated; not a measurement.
{"formula": "CaAsP", "space_group": "C2", "property": "large polarons", "method": {"name": "r²SCAN, by Fröhlich's model and Feynman's solution of it, from the band masses, the Born charges and the vibrations at Γ", "program": "dft", "known_error": "In our tests on six simple semiconductors and halides, the electrons' coupling lay within 20% of the value that follows from measurements in five (listed by Devreese, arXiv:cond-mat/0004497) and was half of it in CuCl (whose measured phonon we took from memory), and holes, edges of d or f bands and compounds of Pb, Bi or Po weren't tested."}, "notes": ["Spin–orbit coupling is left out. Where an edge is made of the levels of As, other than s levels, it can change that carrier's mass severalfold, and the other values change with the mass.", "Masses are in electron masses, at the polar phonons' energy from each band edge, and α is the Fröhlich coupling. The model leaves out short-range forces, which can trap a carrier whatever its α.", "Here k is in the reciprocal vectors of the cell that is given."], "caution": "Some of these results are doubtful; see the notes after them.", "structure": {"cell": {"a": 5.519, "b": 9.567, "c": 5.728, "beta": 114.66}, "sites": [["Ca", "2a", 0, 0, 0], ["Ca", "2b", 0, 0.265, 0.5], ["As", "4c", 0.0989, 0.5262, 0.2354], ["P", "4c", 0.0879, 0.7419, 0.7132]], "relaxed_in": "r²SCAN", "starting_structure": "a calculated one from the Alexandria database"}, "values": {"electron_frohlich_coupling": null, "electron_polaron_binding_meV": null, "electron_polaron_mass_m_e": null, "hole_frohlich_coupling": 0.494, "hole_polaron_binding_meV": 12, "hole_polaron_mass_m_e": 0.59, "mean_longitudinal_polar_phonon_meV": 24}, "ground_state": {"method": "r²SCAN", "program": "dft", "energy_above_hull_meV_per_atom": 60, "magnetic_order": "none"}, "notes_on_the_results": {"notes": ["ε∞ is 11.90 and ε₀ is 17.3, and 1/ε∞ − 1/ε₀, as a mean over directions, is 0.0265. The longitudinal polar modes that screen most lie between 16 and 35 meV.", "Electrons, at a point near k = (0.17, 0, 0.12): the conductivity mass is 0.72, and α uses ⟨√m⟩² = 0.83. Summed over the polar modes, α is 0.57, and with a mean phonon of 25 meV the length √(ħ/2mω) is 13.6 Å. The polaron is bound by 14.1 meV, and its mass is 0.81. With the band's anisotropy, the coupling is taken to add to the polaron's mass as α = 0.68 would in a round band. By direction and band, the masses run from about 0.50 to 3.1 or more, so one mass stands for them only roughly. None of these numbers for the electrons counts as a value, since in r²SCAN another valley at a point near k = (0.05, 1, 0.16), or a flat stretch of the band, lies within 0.05 eV of their edge, and the model leaves that out.", "Holes, at a point near k = (0.53, 0.02, −0.17): the conductivity mass is 0.53, and α uses ⟨√m⟩² = 0.65. Summed over the polar modes, α is 0.49, and with a mean phonon of 24 meV the length √(ħ/2mω) is 15.8 Å. The polaron is bound by 11.7 meV, and its mass is 0.59. With the band's anisotropy, the coupling is taken to add to the polaron's mass as α = 0.66 would in a round band. By direction and band, the masses run from about 0.27 to 3.2 or more, so one mass stands for them only roughly.", "With so narrow a calculated gap, ε∞ and a light band's mass can be far off, and the polarons' values with them.", "The remaining notes are on the crystal's structure and ground state.", "At its size, the gap in r²SCAN is typically 20 to 40% too narrow, by our tests, and can be under half the real one."]}, "run_times": {"this_property": ["r²SCAN DFPT Γ-point phonons, permittivity and Born charges with their ground state (6 atoms, 180 k-points, further k-points of its own for the field's response): 42 s on 16 vCPUs (AMD EPYC).", "r²SCAN single point with band energies, 6 runs (6 atoms, 180 k-points): from 14 s (bands at 1 k-point) to 49 s (bands at 197 k-points) on 4 vCPUs (Intel Xeon), summing to 2.6 min.", "r²SCAN single point with band energies (6 atoms, 180 k-points, bands at 393 k-points): 8 s on 16 vCPUs (AMD EPYC).", "Together these used 24 vCPU-minutes."]}}